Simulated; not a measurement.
{"formula": "ZnGaAlTe2Se2", "space_group": "P1", "property": "Seebeck coefficient against doping and temperature", "of": {"carriers": "electrons"}, "method": {"name": "Boltzmann equation at a constant relaxation time, on r²SCAN's bands with spin–orbit coupling and without rVV10", "program": "The DFT code and BoltzTraP2 26.3.1", "known_error": "In our only tests with gaps over 1 eV in r²SCAN, on three oxides and TiCoSb, whose gaps reach 2.2 eV, it fell short of all 14 measured coefficients, typically by a third."}, "notes": ["BoltzTraP2 interpolated the bands from 568 k-points that symmetry leaves distinct, and misses further points near the edges by about 2 meV.", "Each mass is that of one parabolic band with as many electrons and the same conductivity or Seebeck coefficient.", "The values without an axis are for grains of all orientations side by side. In so low a symmetry the axes are the conductivity's principal ones, which are found anew at each doping and temperature.", "While one sign of carrier conducts, the coefficient depends on how the relaxation time changes with energy, and not on its length. The second set of values has scattering in proportion to the density of states, which in doped crystals missed measurements by more, nearly always falling short, and sometimes had the wrong sign.", "Doping only moves the Fermi level in the static crystal's bands, which is crude at 10²¹ per cm³. Phonon drag and polarons are left out, and whether the crystal can be so doped or so heated isn't calculated.", "The remaining notes are on the crystal's structure and ground state.", "The gap in r²SCAN+rVV10 is typically 20 to 30% too narrow, by our tests.", "With spin–orbit coupling a gap in r²SCAN+rVV10 is usually too narrow, so it needn't be nearer the real one than the gap without."], "caution": "Some of these results are doubtful; see the notes after them.", "structure": {"cell": {"a": 5.723, "b": 5.797, "c": 6.937, "alpha": 113.61, "beta": 113.95, "gamma": 90.07}, "sites": [["Zn", "1a", 0, 0, 0], ["Ga", "1a", 0.2709, 0.7668, 0.4972], ["Al", "1a", 0.4984, 0.5383, 0.9952], ["Te", "1a", 0.1018, 0.1502, 0.7266], ["Te", "1a", 0.8674, 0.3909, 0.2687], ["Se", "1a", 0.3927, 0.8989, 0.2526], ["Se", "1a", 0.6297, 0.6305, 0.741]], "relaxed_in": "r²SCAN+rVV10", "starting_structure": "a calculated one from the Open Quantum Materials Database"}, "values": {"net_doping_per_cm3": [1e+18, 1e+19, 1e+20, 1e+21], "seebeck_coefficient_microvolt_per_K": {"300 K": [-404, -214, -89, -39], "600 K": [-526, -332, -173, -75], "900 K": [-613, -417, -239, -108]}, "seebeck_coefficient_with_scattering_by_density_of_states_microvolt_per_K": {"300 K": [-347, -160, -27, 5], "600 K": [-438, -243, -78, -1], "900 K": [-502, -306, -127, -16]}, "seebeck_coefficient_by_axis_microvolt_per_K": {"best conducting": {"300 K": [-404, -214, -88, -36], "600 K": [-524, -330, -170, -70], "900 K": [-607, -411, -232, -102]}, "second": {"300 K": [-402, -213, -90, -43], "600 K": [-528, -335, -178, -84], "900 K": [-622, -426, -248, -119]}, "third": {"300 K": [-406, -216, -89, -38], "600 K": [-527, -333, -173, -73], "900 K": [-614, -418, -239, -104]}}, "conductivity_over_relaxation_time_1e18_per_ohm_m_s": {"300 K": [0.056, 0.55, 4.8, 38], "600 K": [0.05, 0.5, 4.6, 35], "900 K": [0.044, 0.44, 4.2, 32]}, "conductivity_over_relaxation_time_by_axis_1e18_per_ohm_m_s": {"best conducting": {"300 K": [0.08, 0.78, 6.9, 52], "600 K": [0.072, 0.71, 6.6, 47], "900 K": [0.062, 0.62, 5.8, 42]}, "second": {"300 K": [0.05, 0.49, 4.3, 37], "600 K": [0.045, 0.44, 4.2, 35], "900 K": [0.041, 0.4, 3.9, 32]}, "third": {"300 K": [0.038, 0.37, 3.3, 26], "600 K": [0.034, 0.34, 3.2, 24], "900 K": [0.031, 0.3, 2.9, 22]}}, "undoped_seebeck_coefficient_microvolt_per_K": {"900 K": -150}, "undoped_seebeck_coefficient_with_scattering_by_density_of_states_microvolt_per_K": {"900 K": -475}, "undoped_seebeck_coefficient_by_axis_microvolt_per_K": {"best conducting": {"900 K": 68}, "second": {"900 K": -305}, "third": {"900 K": -612}}, "undoped_conductivity_over_relaxation_time_1e18_per_ohm_m_s": {"900 K": 7.8e-05}, "undoped_conductivity_over_relaxation_time_by_axis_1e18_per_ohm_m_s": {"best conducting": {"900 K": 0.00013}, "second": {"900 K": 6.4e-05}, "third": {"900 K": 4e-05}}, "undoped_carriers_of_each_sign_per_cm3": {"900 K": 1000000000000000.0}, "fermi_level_above_the_conduction_band_bottom_eV": {"300 K": [-0.06, 0.01, 0.14, 0.38], "600 K": [-0.18, -0.05, 0.1, 0.36], "900 K": [-0.33, -0.15, 0.05, 0.33]}, "conductivity_mass_in_electron_masses": {"300 K": [0.51, 0.52, 0.58, 0.74], "600 K": [0.56, 0.57, 0.61, 0.8], "900 K": [0.63, 0.64, 0.67, 0.88]}, "seebeck_mass_in_electron_masses": {"300 K": [0.5, 0.5, 0.68, 1.3], "600 K": [0.64, 0.66, 0.82, 1.3], "900 K": [0.84, 0.86, 0.96, 1.3]}, "highest_power_factor_over_relaxation_time_1e10_W_per_m_K2_s": {"300 K": 6.3, "600 K": 21, "900 K": 38}, "doping_at_that_power_factor_per_cm3": {"300 K": 4e+20, "600 K": 6e+20, "900 K": 7e+20}, "seebeck_coefficient_at_that_power_factor_microvolt_per_K": {"300 K": -57, "600 K": -95, "900 K": -123}, "with_a_coefficient_of_at_least_100_microvolt_per_K": {"highest_power_factor_over_relaxation_time_1e10_W_per_m_K2_s": {"300 K": 3.3, "600 K": 21}, "doping_at_that_power_factor_per_cm3": {"300 K": 7e+19, "600 K": 5e+20}, "seebeck_coefficient_at_that_power_factor_microvolt_per_K": {"300 K": -101, "600 K": -102}}, "gap_of_these_bands_eV": 1.78}, "ground_state": {"method": "r²SCAN+rVV10", "program": "dft", "energy_above_hull_meV_per_atom": 45, "magnetic_order": "none"}, "notes_on_the_results": {"notes": ["The bands have a gap of 1.78 eV, against a gap of 1.92 eV without spin–orbit coupling.", "Within 0.3 eV of their bottom, the conduction bands have minima at the zone-boundary point k = (0, 0, 0.5) (one valley), at the zone-boundary point k = (0.5, 0.5, −0.5) (one valley, 0.15 eV higher), at the zone-boundary point k = (0.5, −0.5, 0) (one valley, 0.17 eV higher) and at Γ (one valley, 0.24 eV higher). Here k is in the reciprocal axes of the conventional cell. Valleys with a barrier of under 15 meV between them count as one.", "The undoped values hang on the gap, and the coefficient above all on the assumption that electrons and holes have the same relaxation time. At 900 K they hold only for a perfect crystal, since a real one's defects can outnumber so few carriers. At 900 K the coefficient can be tens of μV/K off, since the sums count no state over 18 kT from the Fermi level. At 300 and 600 K the gap is too wide for the sums to give them.", "The highest power factor is sought among the dopings of 10¹⁷ to 10²¹ per cm³ that give the coefficient the carriers' own sign, and leave the Fermi level within 0.5 eV of the gap. At 300 and 600 K its coefficient is under 100 μV/K in size, so the carriers' own conduction of heat would leave a poor thermoelectric."]}, "run_times": {"this_property": ["r²SCAN single point, 2 runs (7 atoms): 14 s (4×4×4 k-mesh) and 36 s (240 k-points) on 4 vCPUs (AMD EPYC).", "r²SCAN single point with band energies (7 atoms, 4×4×4 k-mesh, bands at 196 k-points): 12 s on 16 vCPUs (AMD EPYC).", "r²SCAN single point with band energies (7 atoms, 4×4×4 k-mesh, bands at 44 k-points): 18 s on 4 vCPUs (AMD EPYC).", "r²SCAN+SOC single point with band energies, 3 runs (7 atoms, 4×4×4 k-mesh): from 61 s (bands at 122 k-points) to 2.4 min (bands at 311 k-points) on 16 vCPUs (Intel Xeon), summing to 4.5 min.", "BoltzTraP2, band interpolation and Boltzmann transport (7 atoms, 14 bands, 568 irreducible k-points): 10 s on 4 vCPUs (AMD EPYC).", "BoltzTraP2, band interpolation and search for valleys (7 atoms, 14 bands, 568 irreducible k-points): 7 s on 4 vCPUs (AMD EPYC).", "Together these used 81 vCPU-minutes."]}}